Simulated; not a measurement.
{"formula": "C2H6Cl4STe", "space_group": "P2_1/c", "property": "refractive index and optical absorption", "method": {"name": "r²SCAN+rVV10 by independent particles, moved to HSE06's gap, without excitons, local fields, phonons or spin–orbit coupling", "program": "dft", "known_error": "In our tests on three crystals of molecules or rare-gas atoms the refractive index was 6 to 9% too high, partly because their relaxed cells are denser than the measured ones."}, "notes": ["Local fields, which are strong in a molecule or a molecular ion, would lower the index most along its bonds, and can halve the birefringence. If p, d or f levels of Te form a band edge, spin–orbit coupling mixes them, which can brighten a weak or forbidden transition, though not one that parity forbids, and can shrink the spread between polarisations.", "The onsets rest on HSE06's gap, which is too narrow in such crystals, and leave out excitons, which lower a real edge and so take back much of that error, or reverse it. In our two tests, that gap lay 0.3 and 0.4 eV above the measured edge of absorption.", "The remaining notes are on the crystal's structure and ground state.", "In a crystal of molecules, the gap in r²SCAN+rVV10 was typically 35 to 45% narrower than by G₀W₀ in our tests.", "With spin–orbit coupling a gap in r²SCAN+rVV10 is usually too narrow, so it needn't be nearer the real one than the gap without."], "caution": "Some of these results are doubtful; see the notes after them.", "values": {"refractive_index_at_long_wavelengths": 2.06, "electronic_permittivity": 4.23, "refractive_index_at_589_nm": 2.18, "refractive_index_at_589_nm_by_polarisation": {"nearly perpendicular to the ab plane": 2.11, "along b": 2.16, "at 8° from a": 2.26}, "birefringence_at_long_wavelengths": 0.097, "birefringence_at_589_nm": 0.151, "abbe_number": 10, "onset_of_direct_absorption_at_1_per_μm_eV": 3.34, "onset_above_band_gap_eV": 0.11, "onset_of_direct_absorption_at_10_per_μm_eV": 3.55, "direct_absorption_at_589_nm_per_μm": 0, "efficiency_of_an_ideal_solar_cell_0.5_μm_thick_by_direct_absorption_percent": 2.0}, "structure": {"cell": {"a": 7.213, "b": 12.94, "c": 10.796, "beta": 115.56}, "sites": [["C", "4e", 0.1175, 0.1825, 0.0275], ["C", "4e", 0.1646, 0.1408, 0.2916], ["H", "4e", 0.0242, 0.7226, 0.4893], ["H", "4e", 0.0131, 0.1729, 0.2683], ["H", "4e", 0.1061, 0.1506, 0.931], ["H", "4e", 0.2048, 0.0832, 0.3727], ["H", "4e", 0.2485, 0.2345, 0.0727], ["H", "4e", 0.2803, 0.2014, 0.3206], ["Te", "4e", 0.459, 0.5014, 0.2961], ["S", "4e", 0.1445, 0.0752, 0.1395], ["Cl", "4e", 0.1163, 0.0801, 0.7027], ["Cl", "4e", 0.3308, 0.6341, 0.1279], ["Cl", "4e", 0.3904, 0.6357, 0.4781], ["Cl", "4e", 0.44, 0.6121, 0.8387]], "relaxed_in": "r²SCAN+rVV10", "starting_structure": "a measured one from the Crystallography Open Database"}, "ground_state": {"method": "r²SCAN+rVV10", "program": "dft", "energy_above_hull_meV_per_atom": 0, "magnetic_order": "none"}, "notes_on_the_results": {"notes": ["Every transition is moved up by 0.59 eV, which makes the least direct gap 3.29 eV, as in HSE06. The band gap in HSE06 is 3.23 eV, and without phonons nothing is absorbed between the two.", "The transition across r²SCAN+rVV10's least direct gap, at Γ, is forbidden or nearly so: its Kane energy 2|p|²/m is under 0.01 eV. The first transition at that point whose mean Kane energy is 1 eV or more lies 0.47 eV higher.", "Some polarisation reaches 1 per μm at 3.31 eV, and at 3.49 eV all of them do, a spread of 0.17 eV. The first polarisation lies along b and the last along a, 90° apart.", "Up to 10 eV, the mean ε₂, smoothed by 0.1 eV, has peaks of 8.6 at 4.0 eV, 4.6 at 5.4 eV and 2.6 at 8.8 eV.", "Spin–orbit coupling, which is left out, narrows the least direct gap by 0.19 eV, and may move the onsets by as much."]}, "run_times": {"this_property": ["HSE06 single point with band energies (56 atoms, 12 k-points, bands at 8 k-points): 52 s on 32 vCPUs (Intel Xeon).", "r²SCAN+rVV10 single point with independent-particle optics (56 atoms, 20 k-points, 10-point k-mesh for the optics, 312 bands, k·p interpolation between the k-points): 56 s on 16 vCPUs (Intel Xeon).", "r²SCAN+rVV10 single point with independent-particle optics (56 atoms, 20 k-points, 1 k-point for the optics, 92 empty bands): 52 s on 16 vCPUs (Intel Xeon).", "Together these used 57 vCPU-minutes."]}}